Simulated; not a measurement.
{"formula": "SrAg2Se2", "space_group": "P-3m1", "property": "lattice thermal conductivity", "of": {"temperature_K": 300}, "method": {"name": "the phonons' Boltzmann equation with three-phonon, four-phonon and isotope scattering, and wave-like tunnelling between branches, on forces from r²SCAN+rVV10", "program": "The DFT code, phono3py 4.13 and FourPhonon 1.3, with our own scripts for the force constants", "known_error": "In our tests near 300 K, some in PBEsol, crystals that were too anharmonic for this method or had imaginary modes came out at 0.3 to 4 times the measured value."}, "notes": ["The crystal is taken as perfectly ordered, and any mixing of its elements on one kind of site, as in a solid solution, would usually lower the conductivity, and greatly if their masses differ widely.", "Wavevectors q are in the reciprocal axes of the conventional cell.", "The remaining notes are on the crystal's structure and ground state.", "r²SCAN+rVV10 puts Cu's and Ag's filled d levels too high, so such a compound's gap is typically 0.6 to 1.1 eV too narrow, and can close."], "caution": "Some of these results are doubtful; see the notes after them.", "values": {"conductivity_W_per_m_K": null}, "structure": {"cell": {"a": 4.41, "c": 7.231}, "sites": [["Ag", "2d", "1/3", "2/3", 0.3822], ["Sr", "1a", 0, 0, 0], ["Se", "2d", "1/3", "2/3", 0.76]], "relaxed_in": "r²SCAN+rVV10", "starting_structure": "a calculated one, made by putting other elements into a structure from the Materials Project or the Crystallography Open Database and relaxing it with the learned potential PET-OMat"}, "ground_state": {"method": "r²SCAN+rVV10", "program": "dft", "energy_above_hull_meV_per_atom": 12, "magnetic_order": "none"}, "notes_on_the_results": {"notes": ["The conductivity isn't settled, since at 300 K the calculated widths of its phonons are on average 10.9% of their frequencies, and we trust this perturbation theory only up to 8%. Without four-phonon scattering, whose calculated rates are unsure once they are so high, the mean width would be 6.7%. The fitted force constants give no imaginary phonon.", "The solution itself came to 0.55 W/(m K), as a mean over directions. That and the figures below may be far off, and count as no values. In our tests, crystals that were too anharmonic mostly came out at 0.4 to 0.9 times their measured conductivities, but CuI at 4 times. The force constants were fitted to the forces in 114 randomly displaced supercells, with Born charges found by perturbation theory with r²SCAN.", "By direction, the solution came to 0.60 W/(m K) in the plane of a and b, and 0.46 along c.", "The heat capacity is 1.66 MJ/(m³ K). In displacements as large as classical thermal motion's, the cubic forces are 27% of the harmonic ones. The strongest bonds set that figure, which says little of a loosely held atom. Over all the modes, most of which carry little heat, the phonons' widths are on average 10.9% of their frequencies, and would be 6.7% without four-phonon scattering. Four-phonon collisions make 36% of the scattering of those that carry the heat.", "Half of the heat is carried by phonons below 36 cm⁻¹, and nine tenths below 147, in a spectrum that reaches 197. Half is carried by free paths of over 3.0 nm, in modes that hold 1.9% of the heat capacity. Half is carried by phonons that are faster than 1.5 km/s, and half by those that live longer than 2.0 ps. These medians follow whichever modes still carry the heat, so more scattering can raise them.", "By frequency, in steps of 20 cm⁻¹ from zero, the shares of the heat are 26, 30, 13, 2, 5, 6, 6, 6 and 5%, with 1% above 180. By branch, counted from the lowest at each wavevector, the first 6 carry 17, 23, 25, 2, 2 and 1%, and the other 9 together 30%.", "These are the 8 modes with the largest shares of the heat on this mesh of 2,601 wavevectors, each with its number of equivalent wavevectors, its frequency, speed and lifetime, and their joint share: branch 3 at q = (1/17, 0, 0), ×6, 19 cm⁻¹, 3.6 km/s, 19 ps, 9.0%; branch 2 at q = (1/17, 0, 0), ×6, 10 cm⁻¹, 1.9 km/s, 30 ps, 3.7%; branch 3 at q = (0, 0, 1/9), ×2, 18 cm⁻¹, 3.5 km/s, 19 ps, 3.2%; branch 3 at q = (0, 1/17, 1/9), ×6, 24 cm⁻¹, 3.2 km/s, 6.2 ps, 2.1%; branch 3 at q = (1/17, 1/17, 0), ×6, 31 cm⁻¹, 3.1 km/s, 6.8 ps, 1.8%; branch 2 at q = (1/17, 0, 1/9), ×6, 14 cm⁻¹, 1.9 km/s, 15 ps, 1.7%; branch 1 at q = (0, 1/17, 1/9), ×6, 14 cm⁻¹, 1.8 km/s, 13 ps, 1.4%; branch 3 at q = (1/17, 0, 1/9), ×6, 25 cm⁻¹, 3.3 km/s, 3.6 ps, 1.2%. The modes nearest Γ also stand for the longer waves that the mesh misses, so their shares, and those of the lowest frequencies, depend on the mesh. The four-phonon rates are sampled at random, so the lifetime and share of a mode that is scattered mostly that way can be far off.", "It would be 57% higher without four-phonon scattering, the same with one isotope of each element, and 1% lower by relaxation times, which treat every collision as resisting the flow. Tunnelling between modes gives 30% of it, or 0.16 W/(m K), which is left out of the shares of the heat above. Our own correction for the longest sound waves, which phono3py's mesh samples poorly, gives 7% of the conductivity. In grains of 100 nm, whose walls scatter every phonon, it is 0.51 W/(m K), or 93% as much. That includes 0.16 W/(m K) of tunnelling, which was calculated again with the walls' scattering added to the modes' widths. Of the heat in those grains, tunnelling aside, half is carried below 39 cm⁻¹ and nine tenths below 150, and the lowest three branches carry 61%. With tunnelling, the conductivity within such a grain is 0.54 W/(m K) along a, 0.54 along b and 0.43 along c. Tunnelling isn't calculated again for the mean values without four-phonon scattering and with one isotope of each element, but is held at 0.16 W/(m K).", "By the fitted force constants, the lowest optical mode at Γ is 53 cm⁻¹, moving the atoms mostly perpendicular to c, with 81% of its kinetic energy on Ag and 19% on Se; and the lowest mode of the waves that double the cell, at A, is 25 cm⁻¹, moving the atoms mostly perpendicular to c, with 44% of its kinetic energy on Ag, 35% on Se and 21% on Sr. Under 40 cm⁻¹ the fit can be off by tens of cm⁻¹, and can hide a weak instability. A mode can be low because its atoms are heavy, so these shares needn't show which atom is held most loosely.", "At 300 K its phonons are strongly damped. Heat then also shifts their frequencies, which is left out, and can change the value by a third or more.", "A separate calculation of its harmonic spectrum, by frozen waves, found no imaginary mode at its own wavevectors."]}, "run_times": {"this_property": ["Drawing of randomly displaced supercells: 1 s on 4 vCPUs (AMD EPYC).", "r²SCAN+rVV10 single point, 104 runs: from 11 s (20 atoms, 2×2×2 k-mesh) to 38 s (30 atoms, 2×2×2 k-mesh) on 4 vCPUs (AMD EPYC), summing to 39 min.", "r²SCAN+rVV10 single point, 14 runs: from 8 s (30 atoms, 12 k-points) to 28 s (30 atoms, 3×3×3 k-mesh) on 16 vCPUs (AMD EPYC), summing to 3.7 min.", "r²SCAN DFPT permittivity and Born charges with their ground state (5 atoms, 240 k-points, 648-point k-mesh for the density and further k-points of its own for the field's response): 31 s on 16 vCPUs (AMD EPYC).", "phono3py and FourPhonon, phonon Boltzmann transport with three-phonon scattering and randomly sampled four-phonon processes, after a fit of force constants to given forces (5 atoms, 2,601 three-phonon q-points): 2.7 min on 16 vCPUs (AMD EPYC).", "Together these used 4.4 vCPU-hours."]}}